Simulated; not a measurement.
{"formula": "Nb2NiSe2S4", "space_group": "C2/m", "property": "phonon spectrum", "method": {"name": "harmonic phonons by finite displacements in r²SCAN+rVV10", "program": "Our DFT code for the forces and phonopy 4.13 for the interpolation, with our own scripts for the force constants and sums", "known_error": "In our tests of r²SCAN, 11 of 136 crystals with a measured structure had an imaginary mode, and in 7 crystals whose lowest mode was at 20i to 73i cm⁻¹, VASP's lay within 9 cm⁻¹ of it."}, "notes": ["The force constants are from frozen waves at 6 distinct wavevectors, on a superlattice that is at least 6 Å across. The softest waves were calculated again with more k-points.", "The electrons are smeared by 0.15 eV, which weakens any anomaly that comes from the Fermi surface.", "The zone's boundary is listed only where a wave doubles the cell.", "In a metal an imaginary mode can depend on the functional: in our test on a compound without moments, one of about 70i cm⁻¹ in r²SCAN was a real 75 in PBEsol.", "The k-points can move a metal's low modes far: in our tests a denser mesh raised one by half in one metal, and made a large imaginary one real in another.", "The dispersion's lines are in the reciprocal axes of the conventional cell, and run from Γ up to the wave that doubles the primitive cell. A point with * is interpolated, which is least sure for the lowest branches, and can make a real mode imaginary. On a superlattice under 10 Å across, a low mode with * can be off by half or more, as one was in our test of HfVGe.", "A negative frequency is an imaginary one.", "Wavevectors q are in the reciprocal axes of the conventional cell."], "caution": "Some of these results are doubtful; see the notes after them.", "structure": {"cell": {"a": 12.322, "b": 3.33, "c": 10.428, "beta": 121.62}, "sites": [["Ni", "2a", 0, 0, 0], ["Nb", "4i", 0.313, 0, 0.7049], ["Se", "4i", 0.2206, 0, 0.1268], ["S", "4i", 0.0121, 0, 0.2166], ["S", "4i", 0.3431, 0, 0.4744]], "relaxed_in": "r²SCAN+rVV10", "starting_structure": "a calculated one from the Open Quantum Materials Database"}, "values": {"has_imaginary_modes": true, "most_imaginary_frequency_cm-1": -22, "most_imaginary_at": "q = (1/2, 1/2, 0)", "highest_frequency_cm-1": 401, "optical_frequencies_at_gamma_cm-1": [65, 94, 104, 109, 133, 142, 164, 170, 173, 184, 201, 216, 250, 264, 265, 270, 294, 304, 307, 344, 361, 374, 377, 401], "frequencies_at_zone_boundary_cm-1": {"q = (1/2, 1/2, 0)": [-22, 98, 114, 131, 132, 149, 156, 160, 178, 187, 211, 213, 229, 234, 253, 254, 287, 293, 297, 306, 315, 328, 337, 338, 341, 358, 381], "q = (1/2, 1/2, 1/2)": [-21, 99, 114, 130, 131, 147, 154, 163, 179, 188, 207, 214, 229, 232, 253, 258, 288, 292, 298, 306, 314, 330, 335, 338, 342, 359, 381], "q = (1, 0, 0)": [26, 45, 52, 66, 96, 107, 114, 121, 126, 168, 169, 178, 182, 199, 221, 247, 249, 265, 280, 285, 302, 311, 342, 363, 367, 382, 397], "q = (1, 0, 1/2)": [27, 30, 49, 59, 89, 105, 112, 132, 133, 161, 170, 174, 186, 209, 218, 249, 260, 266, 272, 289, 302, 306, 344, 358, 374, 375, 399], "q = (0, 0, 1/2)": [29, 31, 46, 55, 97, 103, 112, 128, 134, 164, 170, 176, 181, 197, 219, 248, 250, 264, 282, 289, 305, 311, 343, 365, 366, 384, 399]}, "dispersion_cm-1": {"(ζ, 0, 0)": {"ζ = 0": [0, 0, 0, 65, 94, 104, 109, 133, 142, 164, 170, 173, 184, 201, 216, 250, 264, 265, 270, 294, 304, 307, 344, 361, 374, 377, 401], "ζ = 1/2*": [21, 34, 51, 65, 69, 112, 125, 127, 132, 166, 167, 175, 183, 200, 219, 249, 255, 265, 277, 290, 303, 309, 343, 362, 370, 380, 399], "ζ = 1": [26, 45, 52, 66, 96, 107, 114, 121, 126, 168, 169, 178, 182, 199, 221, 247, 249, 265, 280, 285, 302, 311, 342, 363, 367, 382, 397]}, "(0, ζ, 0)": {"ζ = 0": [0, 0, 0, 65, 94, 104, 109, 133, 142, 164, 170, 173, 184, 201, 216, 250, 264, 265, 270, 294, 304, 307, 344, 361, 374, 377, 401], "ζ = 1/2*": [-22, 99, 113, 130, 133, 150, 154, 160, 177, 188, 209, 215, 227, 235, 250, 258, 288, 290, 302, 303, 314, 330, 335, 339, 341, 359, 381], "ζ = 1": [26, 45, 52, 66, 96, 107, 114, 121, 126, 168, 169, 178, 182, 199, 221, 247, 249, 265, 280, 285, 302, 311, 342, 363, 367, 382, 397]}, "(0, 0, ζ)": {"ζ = 0": [0, 0, 0, 65, 94, 104, 109, 133, 142, 164, 170, 173, 184, 201, 216, 250, 264, 265, 270, 294, 304, 307, 344, 361, 374, 377, 401], "ζ = 1/4*": [15, 20, 52, 61, 70, 111, 122, 130, 133, 166, 167, 175, 183, 200, 217, 249, 255, 264, 277, 291, 304, 309, 343, 362, 370, 381, 400], "ζ = 1/2": [29, 31, 46, 55, 97, 103, 112, 128, 134, 164, 170, 176, 181, 197, 219, 248, 250, 264, 282, 289, 305, 311, 343, 365, 366, 384, 399]}}, "density_of_states": {"bin_width_cm-1": 25, "percent_of_modes": [1, 3, 2, 5, 7, 8, 8, 6, 8, 6, 7, 9, 8, 8, 6, 5, 0], "percent_imaginary": 0.7}, "mean_frequency_cm-1": null, "zero_point_energy_meV_per_atom": null, "vibrational_entropy_J_per_K_mol_atoms": null, "isochoric_heat_capacity_J_per_K_mol_atoms": null}, "ground_state": {"method": "r²SCAN+rVV10", "program": "our DFT code", "energy_above_hull_meV_per_atom": 48, "magnetic_order": "none"}, "notes_on_the_results": {"notes": ["There are imaginary modes at 2 of the 6 wavevectors that were calculated. The lowest calculated mode is 22i cm⁻¹ at q = (1/2, 1/2, 0). It has 70% of its kinetic energy on Se, 17% on Ni and 12% on S. Se moves furthest. So the crystal, as calculated, would probably distort at 0 K, unless zero-point motion prevents it. Heat can make such a structure stable, which harmonic phonons can't show.", "The sums over the modes don't count as values, since they need every mode to be real. With every imaginary mode, which is 0.7% of all, taken as a real one of the same size, the sums over the zone give a mean frequency of 223 cm⁻¹, a zero-point energy of 41.4 meV per atom, and at 298 K an entropy of 28.3 and a heat capacity of 22.3 J/(K·mol of atoms).", "It's calculated as a metal, without LO–TO splitting, so if the real crystal has a gap, the top of each band of modes may be too low."]}, "run_times": {"this_property": ["Our DFT code, r²SCAN+rVV10 single point, 142 runs: from 15 s (9 atoms, 336 k-points) to 2.9 min (18 atoms, 432 k-points) on 16 vCPUs, summing to 2.9 h.", "phonopy, phonon spectrum and thermal properties from given force constants (9 atoms): 2 s on 4 vCPUs (Intel Xeon).", "phonopy, phonon density of states from given force constants (9 atoms): 2 s on 4 vCPUs (Intel Xeon).", "phonopy, phonon dispersion from given force constants (9 atoms): 1 s on 4 vCPUs (Intel Xeon).", "Together these used 46 vCPU-hours."]}}